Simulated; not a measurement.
{"formula": "Cs3In2Br9", "space_group": "P6_3/mmc", "property": "Raman spectrum", "method": {"name": "harmonic modes at Γ, from force constants by displacements in r²SCAN+rVV10, and Born charges and Raman tensors by perturbation theory in r²SCAN, with Placzek's formula for a powder's areas at 532 nm and 300 K, off resonance", "program": "The DFT code, with our own scripts for the modes, their symmetries and their areas", "known_error": "In our tests on 40 insulators, half of 110 measured Raman lines were met within 1.4%, and nine in ten within 7%; the line of largest area was the one that is measured strongest in 8 of 10 crystals (whose spectra we took from memory), and no efficiency was set against a measured one."}, "notes": ["Strongest means of largest area. Widths aren't calculated, and a narrow line may stand taller.", "Only a few kinds of bond are examined in naming a mode's motion, so it may also stretch others.", "The remaining notes are on the crystal's structure and ground state.", "The gap of a halide in r²SCAN+rVV10 is typically 25 to 35% too narrow, by our tests."], "caution": "Some of these results are doubtful; see the notes after them.", "values": {"lines_allowed_by_symmetry": 19, "strongest_line_cm-1": 159, "strongest_line_percent_of_area": 32, "strongest_line_efficiency_1e-9_per_cm_per_sr": 340, "total_efficiency_1e-9_per_cm_per_sr": 1100, "lines": [{"frequency_cm-1": 19, "symmetry": "E2g", "area_percent_of_strongest": null, "kinetic_energy_and_motion": "Br 55%, Cs 24%, In 20%; shifts In₂Br₉ groups"}, {"frequency_cm-1": 28, "symmetry": "E1g", "area_percent_of_strongest": null, "kinetic_energy_and_motion": "Br 72%, Cs 15%; turns In₂Br₉ groups"}, {"frequency_cm-1": 43, "symmetry": "A1g", "area_percent_of_strongest": null, "kinetic_energy_and_motion": "Cs 97%"}, {"frequency_cm-1": 45, "symmetry": "E2g", "area_percent_of_strongest": null, "kinetic_energy_and_motion": "Cs 88%"}, {"frequency_cm-1": 46, "symmetry": "E1g", "area_percent_of_strongest": null, "kinetic_energy_and_motion": "Cs 72%, Br 28%"}, {"frequency_cm-1": 49, "symmetry": "E2g", "area_percent_of_strongest": null, "kinetic_energy_and_motion": "Br 81%, Cs 18%; bends In₂Br₉ groups"}, {"frequency_cm-1": 51, "symmetry": "E1g", "area_percent_of_strongest": "<1", "kinetic_energy_and_motion": "Br 52%, In 42%"}, {"frequency_cm-1": 56, "symmetry": "E2g", "area_percent_of_strongest": "<1", "kinetic_energy_and_motion": "Cs 61%, Br 32%"}, {"frequency_cm-1": 80, "symmetry": "A1g", "area_percent_of_strongest": 42, "kinetic_energy_and_motion": "Br 82%, In 15%; bends In₂Br₉ groups"}, {"frequency_cm-1": 83, "symmetry": "E1g", "area_percent_of_strongest": 23, "kinetic_energy_and_motion": "Br 94%; bends In₂Br₉ groups"}, {"frequency_cm-1": 87, "symmetry": "E2g", "area_percent_of_strongest": 41, "kinetic_energy_and_motion": "Br 93%; bends In₂Br₉ groups"}, {"frequency_cm-1": 102, "symmetry": "E2g", "area_percent_of_strongest": "<1", "kinetic_energy_and_motion": "Br 80%, In 17%; bends In₂Br₉ groups"}, {"frequency_cm-1": 105, "symmetry": "E1g", "area_percent_of_strongest": 1, "kinetic_energy_and_motion": "Br 95%; bends In₂Br₉ groups"}, {"frequency_cm-1": 111, "symmetry": "A1g", "area_percent_of_strongest": 12, "kinetic_energy_and_motion": "Br 66%, In 34%; bends In₂Br₉ groups"}, {"frequency_cm-1": 112, "symmetry": "E2g", "area_percent_of_strongest": 28, "kinetic_energy_and_motion": "Br 96%; stretches In–Br"}, {"frequency_cm-1": 159, "symmetry": "A1g", "area_percent_of_strongest": 100, "kinetic_energy_and_motion": "Br 90%; stretches In–Br symmetrically"}, {"frequency_cm-1": 197, "symmetry": "E1g", "area_percent_of_strongest": 3, "kinetic_energy_and_motion": "Br 59%, In 41%; stretches In–Br antisymmetrically"}, {"frequency_cm-1": 202, "symmetry": "E2g", "area_percent_of_strongest": 2, "kinetic_energy_and_motion": "Br 51%, In 49%; stretches In–Br antisymmetrically"}, {"frequency_cm-1": 215, "symmetry": "A1g", "area_percent_of_strongest": 61, "kinetic_energy_and_motion": "Br 60%, In 39%; stretches In–Br symmetrically"}], "optical_modes_by_where_symmetry_allows_them": {"Raman": "5A1g + 6E1g + 8E2g", "infrared": "5A2u + 7E1u", "neither Raman nor infrared": "A1u + 2A2g + 6B1g + 2B1u + B2g + 5B2u + 6E2u"}, "mean_electronic_permittivity": 3.28}, "structure": {"cell": {"a": 7.658, "c": 19.155}, "sites": [["Cs", "2b", 0, 0, 0.25], ["Cs", "4f", "1/3", "2/3", 0.0768], ["In", "4f", "1/3", "2/3", 0.6528], ["Br", "6h", 0.5073, 0.0146, 0.25], ["Br", "12k", 0.1645, 0.329, 0.5853]], "relaxed_in": "r²SCAN+rVV10", "starting_structure": "a calculated one from the Materials Cloud three-dimensional crystals database, as copied in the data set Massive Atomic Diversity"}, "ground_state": {"method": "r²SCAN+rVV10", "program": "dft", "energy_above_hull_meV_per_atom": 0, "magnetic_order": "none"}, "notes_on_the_results": {"notes": ["Its lines under 50 cm⁻¹ aren't counted among the strongest, in the shares or in the efficiencies. They lie close to the laser's own line, and their areas go nearly as the inverse square of an unsure frequency. As calculated, and in percent of the strongest line above 50 cm⁻¹, those areas are 3 at 19, 6 at 28, 4 at 43, under 1 at 45, under 1 at 46 and 1 at 49 cm⁻¹.", "In the vibration at 159 cm⁻¹, with the largest move of an atom taken as 0.1 Å, the first-order changes of length include +0.01 to +0.10 Å for In–Br (2.59 to 2.82 Å long, and changing most at 2.82) and −0.05 to 0.00 Å for Cs–Br (3.83 to 4.04 Å long, and changing most at 4.04).", "For the three strongest lines above 50 cm⁻¹, the sites with at least 15% of the kinetic energy are: Br1 (77%) in the A1g line at 159 cm⁻¹; Br2 (59%) and In (39%) in the A1g line at 215 cm⁻¹; Br2 (77%) and In (15%) in the A1g line at 80 cm⁻¹. An element's sites are numbered in the structure's order.", "With a least direct gap of only 2.72 eV in r²SCAN+rVV10, the Raman strengths are rough, and in our test a gap of 1.2 eV gave ZnO the wrong strongest line. They grow fast as a gap narrows, so any error in the gap shows in them, and a laser of 2.33 eV that is near the real gap, or above it, gives other strengths, by resonance.", "The lowest frequency is too near zero to tell whether the crystal would distort, since for such a vibration a real one under 20 cm⁻¹ can't be told from an imaginary one.", "A separate calculation of its harmonic spectrum, by frozen waves, found no imaginary mode at its own wavevectors."]}, "run_times": {"this_property": ["r²SCAN+rVV10 finite-difference Γ-point phonons with their ground state (28 atoms, 32 k-points): 2.6 min on 16 vCPUs (AMD EPYC).", "r²SCAN DFPT permittivity and Born charges with their ground state (28 atoms, 32 k-points, further k-points of its own for the field's response): 46 s on 16 vCPUs (AMD EPYC).", "r²SCAN DFPT Raman tensors and χ⁽²⁾ with their ground state (28 atoms, 18 k-points, 50-point k-mesh for the density and further k-points of its own for the field's response): 6.6 min on 16 vCPUs (Intel Xeon).", "Together these used 2.6 vCPU-hours."]}}